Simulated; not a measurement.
{"formula": "C14H15BrO3", "space_group": "P2_1", "property": "band gap", "method": {"name": "HSE06, without phonons or spin–orbit coupling, but for the values that name the coupling", "program": "dft", "known_error": "In our tests on crystals of molecules or rare-gas atoms, HSE06's gap was 2 to 4.6 eV narrower than our G₀W₀'s and 3.8 narrower than one measured band gap, though 0.3 above one edge of absorption."}, "notes": ["Coordinates of k are in the reciprocal axes of the conventional cell."], "values": {"band_gap_eV": 4.17, "gap_type": "direct", "valence_top_at": "zone-boundary point k = (0, 0, 0.5)", "conduction_bottom_at": "zone-boundary point k = (0, 0, 0.5)", "least_direct_gap_eV": 4.17, "band_gap_with_spin_orbit_eV": 4.17}, "structure": {"cell": {"a": 7.708, "b": 10.75, "c": 8.448, "beta": 116.17}, "sites": [["C", "2a", 0.0256, 0, 0.3384], ["C", "2a", 0.0509, 0.7408, 0.3542], ["C", "2a", 0.0944, 0.3008, 0.621], ["C", "2a", 0.1079, 0.4302, 0.6291], ["C", "2a", 0.1708, 0.9405, 0.3128], ["C", "2a", 0.1845, 0.8107, 0.3204], ["C", "2a", 0.2163, 0.3483, 0.101], ["C", "2a", 0.2432, 0.209, 0.1235], ["C", "2a", 0.3371, 0.7518, 0.2861], ["C", "2a", 0.3755, 0.6132, 0.3284], ["C", "2a", 0.4016, 0.4142, 0.2184], ["C", "2a", 0.4032, 0.1661, 0.0754], ["C", "2a", 0.4089, 0.7361, 0.8184], ["C", "2a", 0.4398, 0.8769, 0.833], ["H", "2a", 0.014, 0.1007, 0.3304], ["H", "2a", 0.0599, 0.6401, 0.3592], ["H", "2a", 0.1073, 0.1613, 0.0431], ["H", "2a", 0.2002, 0.2475, 0.5978], ["H", "2a", 0.1666, 0.3775, 0.9644], ["H", "2a", 0.2234, 0.4757, 0.6108], ["H", "2a", 0.2761, 0.9917, 0.2867], ["H", "2a", 0.2836, 0.1866, 0.2619], ["H", "2a", 0.3017, 0.7117, 0.8649], ["H", "2a", 0.3073, 0.9262, 0.7467], ["H", "2a", 0.3512, 0.7083, 0.6801], ["H", "2a", 0.3577, 0.1804, 0.9343], ["H", "2a", 0.4251, 0.0662, 0.1004], ["H", "2a", 0.4426, 0.3933, 0.3569], ["H", "2a", 0.4806, 0.9069, 0.9686], ["O", "2a", 0.371, 0.548, 0.1931], ["O", "2a", 0.417, 0.5745, 0.4753], ["O", "2a", 0.4432, 0.8077, 0.2384], ["Br", "2a", 0.0043, 0.4004, 0.1586]], "relaxed_in": "r²SCAN+rVV10", "starting_structure": "a measured one from the Crystallography Open Database"}, "ground_state": {"method": "r²SCAN+rVV10", "program": "dft", "energy_above_hull_meV_per_atom": 184, "band_gap_eV": 3.06, "magnetic_order": "none"}, "notes_on_the_results": {"notes": ["The conduction bands are as low at the zone-boundary point k = (0, 0.5, 0), to within 0.01 eV.", "Spin–orbit coupling doesn't change the gap in r²SCAN on this structure, and so is taken not to change HSE06's."]}, "run_times": {"this_property": ["HSE06 single point with band energies (66 atoms, 12 k-points, bands at 6 k-points): 37 s on 32 vCPUs (Intel Xeon).", "r²SCAN single point, 2 runs (66 atoms): 18 s (20 k-points) and 62 s (72 k-points) on 16 vCPUs (Intel Xeon).", "r²SCAN single point with band energies, 2 runs (66 atoms, 20 k-points): 45 s (bands at 36 k-points) and 1.7 min (bands at 70 k-points) on 16 vCPUs (Intel Xeon).", "r²SCAN+SOC single point with band energies (66 atoms, 20 k-points, with a search for the band edges over many further k-points): 3.8 min on 16 vCPUs (Intel Xeon).", "Together these used 2.4 vCPU-hours.", "Of these, the runs added for a study of the band edges with spin–orbit coupling (methods run: r²SCAN, r²SCAN+SOC) used 2.0 vCPU-hours.", "A calculation may also rest on runs that weren't added for it."]}}